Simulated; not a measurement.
{"material": "amorphous Ta₀.₉Hf₀.₁O₂.₄₅ on Ge", "family": "amorphous insulators on silicon, germanium and other cubic channels", "design": {"channel": "Ge", "host": "Ta", "guest": "Hf", "share": 0.1, "nitrogen": 0}, "what": "one periodic stack of amorphous Ta₀.₉Hf₀.₁O₂.₄₅ and Ge(001), with two interfaces", "formula": "Hf3Ta30Ge88O97", "method": "A stack is periodic, with two abrupt interfaces on Ge(001), and has no native oxide, interlayer, hydrogen or fixed charge. The insulator has just enough extra anions to take the electrons of the faces' cut bonds. The insulator was melted and quenched between the faces by the learned potential PET-MAD, with every mass set to 25 u, under restraints that keep the channel whole, its back bonds free of anions, the anions apart and the film unpolarised. Then r²SCAN relaxed it for up to about eight steps at one k-point, with the channel's inner planes held, and lined up the two sides by the potentials at their atoms. The insulator's edges are medians over 6 cells of the glass alone, which PET-MAD quenched and r²SCAN relaxed. They are from PBE0 with 1/ε∞ of exact exchange, in one snapshot of PET-MAD's zero-point and 300 K vibrations. The channel's edges are HSE06's at r²SCAN's lattice, with the valence edge raised as spin–orbit coupling raises r²SCAN's. The code is our DFT code, but for the channel's lattice and spin–orbit shift and the glass's ε∞, which are VASP's.", "check_against_measurements": {"summary": "This method failed its check, against internal photoemission from one group on 12 channels and photoemission from seven groups on silicon. Between channels, a change in the insulator's conduction edge over the channel's valence edge was 0.68 eV off (root mean square), where 0.5 was allowed and predicting no change gives 0.70. A change of insulator was 0.69 eV off for electrons, against 0.64, and 0.87 for holes, against 0.92. Without silica, both were about twice as far off as predicting no change. Against internal photoemission, the conduction edges of insulators other than silica lay 0.5 eV too low on silicon, on average, and 0.5 eV too high on germanium. Barriers for holes were 0.7 eV too high on average, and Al₂O₃'s and HfO₂'s on silicon 0.9 to 2.3 eV too high. Nine of the alloy channels weren't compared, SiGe among them. The channel's gap, which the barrier for electrons subtracts, is unchecked, as are the density, the permittivity and the bonds.", "properties": {}}, "caveats": ["The potential feels no long-range field, and it sets where the ions near the interface end up, and so the interface's dipole. Melting eight pairs again in r²SCAN moved their mean barriers by up to 0.7 eV, and the standard errors leave that out.", "A stack has a gap if r²SCAN gives it over 0.3 eV at its one k-point. The others are averaged in, and the mean is unsound if they are the majority.", "By our own rule, a cell is partly crystallised if its cations' strongest Bragg peak is over half a perfect crystal's. Glassy ones have 0.15 to 0.4 of it, and some lie between.", "The hybrid's gaps of these glasses can miss those of real films by about 2 eV either way. Silica's is 9.9 eV against a measured 8.9 (Afanas'ev and Stesmans, 2000)."], "this_stack": {"electron_barrier_ev": 1.792, "hole_barrier_ev": 3.219, "r2scan_gap_at_one_k_point_ev": 0.914}, "mean_of_all_stacks": {"electron_barrier_ev": 1.571, "hole_barrier_ev": 3.436, "percent_with_a_gap": 100.0}, "partly_crystallised": false, "strongest_bragg_peak_of_the_cations": 0.281, "mean_atom_of_the_channel_faces": {"bonds_to_insulator_anions": 2.125, "bonds_to_insulator_cations": 0.0, "bonds_along_the_face": 0.0, "share_with_under_four_bonds": 0.0}, "largest_force_left_ev_angstrom": 0.115, "quench_ps": 13.8, "structure_from_learned_potential": {"lattice_angstrom": [[11.361, 0.0, 0.0], [0.0, 11.361, 0.0], [0.0, 0.0, 31.703]], "sites_fractional": [["Ge", 0.9952, 0.9285, 0.4674], ["Ge", 0.2601, 0.2754, 0.4493], ["Ge", 0.9689, 0.4772, 0.4406], ["Ge", 0.2822, 0.7666, 0.4468], ["Ge", 0.4781, 0.9834, 0.447], ["Ge", 0.7587, 0.2703, 0.447], ["Ge", 0.4831, 0.4689, 0.44], ["Ge", 0.7566, 0.7697, 0.4512], ["Ge", 0.1205, 0.3723, 0.4011], ["Ge", 0.3658, 0.1268, 0.4057], ["Ge", 0.1265, 0.872, 0.407], ["Ge", 0.3794, 0.6237, 0.4017], ["Ge", 0.6241, 0.3648, 0.3973], ["Ge", 0.8884, 0.1099, 0.4126], ["Ge", 0.6204, 0.876, 0.4036], ["Ge", 0.8632, 0.6291, 0.4032], ["Ge", 0.9922, 0.2419, 0.3601], ["Ge", 0.2447, 0.0014, 0.3604], ["Ge", 0.9986, 0.7499, 0.3603], ["Ge", 0.2477, 0.5011, 0.3588], ["Ge", 0.4938, 0.2413, 0.3574], ["Ge", 0.7535, 0.0056, 0.3617], ["Ge", 0.5021, 0.7491, 0.3582], ["Ge", 0.7461, 0.501, 0.3573], ["Ge", 0.125, 0.125, 0.3136], ["Ge", 0.375, 0.375, 0.3136], ["Ge", 0.125, 0.625, 0.3136], ["Ge", 0.375, 0.875, 0.3136], ["Ge", 0.625, 0.125, 0.3136], ["Ge", 0.875, 0.375, 0.3136], ["Ge", 0.625, 0.625, 0.3136], ["Ge", 0.875, 0.875, 0.3136], ["Ge", 0.0, 0.0, 0.2688], ["Ge", 0.25, 0.25, 0.2688], ["Ge", 0.0, 0.5, 0.2688], ["Ge", 0.25, 0.75, 0.2688], ["Ge", 0.5, 0.0, 0.2688], ["Ge", 0.75, 0.25, 0.2688], ["Ge", 0.5, 0.5, 0.2688], ["Ge", 0.75, 0.75, 0.2688], ["Ge", 0.125, 0.375, 0.224], ["Ge", 0.375, 0.125, 0.224], ["Ge", 0.125, 0.875, 0.224], ["Ge", 0.375, 0.625, 0.224], ["Ge", 0.625, 0.375, 0.224], ["Ge", 0.875, 0.125, 0.224], ["Ge", 0.625, 0.875, 0.224], ["Ge", 0.875, 0.625, 0.224], ["Ge", 0.0, 0.25, 0.1792], ["Ge", 0.25, 0.0, 0.1792], ["Ge", 0.0, 0.75, 0.1792], ["Ge", 0.25, 0.5, 0.1792], ["Ge", 0.5, 0.25, 0.1792], ["Ge", 0.75, 0.0, 0.1792], ["Ge", 0.5, 0.75, 0.1792], ["Ge", 0.75, 0.5, 0.1792], ["Ge", 0.125, 0.125, 0.1344], ["Ge", 0.375, 0.375, 0.1344], ["Ge", 0.125, 0.625, 0.1344], ["Ge", 0.375, 0.875, 0.1344], ["Ge", 0.625, 0.125, 0.1344], ["Ge", 0.875, 0.375, 0.1344], ["Ge", 0.625, 0.625, 0.1344], ["Ge", 0.875, 0.875, 0.1344], ["Ge", 0.9944, 0.0052, 0.0888], ["Ge", 0.2505, 0.255, 0.0886], ["Ge", 0.9981, 0.5047, 0.0885], ["Ge", 0.2536, 0.7523, 0.0884], ["Ge", 0.4999, 0.9999, 0.0889], ["Ge", 0.7468, 0.2576, 0.0874], ["Ge", 0.5007, 0.5042, 0.086], ["Ge", 0.7511, 0.7548, 0.0883], ["Ge", 0.1341, 0.3927, 0.0442], ["Ge", 0.3796, 0.1301, 0.0456], ["Ge", 0.1306, 0.886, 0.0477], ["Ge", 0.3867, 0.6421, 0.0402], ["Ge", 0.6303, 0.3865, 0.0387], ["Ge", 0.8718, 0.1349, 0.0426], ["Ge", 0.6357, 0.891, 0.043], ["Ge", 0.8805, 0.6353, 0.0434], ["Ge", 0.0254, 0.2467, 0.0045], ["Ge", 0.2342, 0.0268, 0.0022], ["Ge", 0.0067, 0.7712, 0.0023], ["Ge", 0.2392, 0.5392, 0.9966], ["Ge", 0.5056, 0.2456, 0.9986], ["Ge", 0.7201, 0.045, 0.9953], ["Ge", 0.5399, 0.7512, 0.9954], ["Ge", 0.7456, 0.5353, 0.9942], ["Ta", 0.551, 0.3592, 0.8142], ["O", 0.1908, 0.2296, 0.4972], ["Ta", 0.6074, 0.7602, 0.8917], ["O", 0.541, 0.8162, 0.9439], ["Ta", 0.8289, 0.8717, 0.8259], ["O", 0.1448, 0.0725, 0.8649], ["O", 0.0282, 0.7949, 0.9451], ["O", 0.7328, 0.731, 0.5056], ["O", 0.7999, 0.0412, 0.8008], ["O", 0.1679, 0.2169, 0.6058], ["O", 0.8602, 0.9005, 0.56], ["Ta", 0.8514, 0.1459, 0.7591], ["O", 0.0249, 0.8015, 0.5018], ["Ta", 0.6171, 0.7914, 0.6554], ["O", 0.7205, 0.4069, 0.6952], ["O", 0.7573, 0.1045, 0.5513], ["O", 0.5265, 0.5021, 0.5696], ["O", 0.6219, 0.8749, 0.7082], ["Ta", 0.6037, 0.1403, 0.5381], ["O", 0.3327, 0.9348, 0.838], ["O", 0.669, 0.6114, 0.8825], ["Ta", 0.2677, 0.4446, 0.7378], ["O", 0.967, 0.2456, 0.5554], ["O", 0.5777, 0.5126, 0.4825], ["O", 0.2056, 0.7173, 0.6513], ["O", 0.5313, 0.0903, 0.6871], ["Hf", 0.4125, 0.149, 0.734], ["O", 0.4214, 0.2907, 0.9542], ["O", 0.1948, 0.2587, 0.9134], ["O", 0.4573, 0.9921, 0.7606], ["O", 0.8711, 0.2124, 0.8888], ["O", 0.869, 0.4724, 0.8581], ["O", 0.7141, 0.1761, 0.7265], ["O", 0.9209, 0.8492, 0.7746], ["O", 0.385, 0.0946, 0.8944], ["O", 0.7424, 0.911, 0.6457], ["O", 0.2992, 0.4737, 0.6204], ["O", 0.288, 0.9969, 0.6112], ["O", 0.0143, 0.5131, 0.6266], ["Ta", 0.1823, 0.2925, 0.554], ["O", 0.4264, 0.2309, 0.6253], ["O", 0.9281, 0.2289, 0.7038], ["O", 0.4151, 0.5591, 0.7184], ["O", 0.4929, 0.2382, 0.7825], ["Ta", 0.2574, 0.9743, 0.8895], ["O", 0.0066, 0.0446, 0.9314], ["O", 0.2625, 0.5408, 0.941], ["O", 0.2064, 0.8158, 0.897], ["O", 0.4879, 0.3142, 0.8689], ["O", 0.0263, 0.0958, 0.7703], ["O", 0.2345, 0.6106, 0.8672], ["O", 0.9166, 0.9275, 0.8694], ["Ta", 0.0388, 0.191, 0.9061], ["O", 0.8904, 0.8863, 0.9941], ["O", 0.5913, 0.4551, 0.7634], ["O", 0.8163, 0.5285, 0.9447], ["O", 0.7939, 0.7715, 0.9177], ["Ta", 0.3336, 0.9023, 0.779], ["O", 0.5217, 0.4369, 0.6546], ["O", 0.7779, 0.4688, 0.5476], ["O", 0.5122, 0.0709, 0.5778], ["O", 0.0134, 0.6099, 0.8999], ["O", 0.0401, 0.2648, 0.8453], ["Ta", 0.6279, 0.4309, 0.5314], ["Hf", 0.9304, 0.4251, 0.5782], ["Hf", 0.1599, 0.0661, 0.6429], ["O", 0.4612, 0.7217, 0.8696], ["O", 0.3657, 0.325, 0.72], ["O", 0.668, 0.8607, 0.8487], ["Ta", 0.3368, 0.6901, 0.6887], ["O", 0.3348, 0.3405, 0.5558], ["O", 0.7348, 0.139, 0.6469], ["Ta", 0.8638, 0.3169, 0.8437], ["O", 0.2299, 0.6865, 0.4909], ["O", 0.3795, 0.8756, 0.4684], ["O", 0.5697, 0.2934, 0.564], ["O", 0.85, 0.3421, 0.6228], ["O", 0.1596, 0.3325, 0.7643], ["O", 0.1428, 0.1494, 0.9929], ["O", 0.0122, 0.0414, 0.6046], ["O", 0.1664, 0.657, 0.5745], ["Ta", 0.799, 0.2738, 0.6733], ["Ta", 0.8423, 0.6128, 0.892], ["O", 0.6094, 0.145, 0.978], ["O", 0.2657, 0.1052, 0.7727], ["Ta", 0.088, 0.6613, 0.5217], ["Ta", 0.0294, 0.9467, 0.744], ["Ta", 0.926, 0.0802, 0.5582], ["O", 0.698, 0.7252, 0.6025], ["O", 0.3065, 0.1005, 0.6809], ["Ta", 0.3633, 0.6239, 0.8315], ["O", 0.9331, 0.6415, 0.5585], ["O", 0.2009, 0.5371, 0.694], ["Ta", 0.3601, 0.2526, 0.8994], ["O", 0.7005, 0.3117, 0.8317], ["O", 0.1028, 0.4366, 0.5554], ["O", 0.6665, 0.2776, 0.4955], ["O", 0.8532, 0.7114, 0.8401], ["O", 0.0009, 0.0385, 0.5074], ["O", 0.7606, 0.0046, 0.9434], ["O", 0.3339, 0.8249, 0.7186], ["Ta", 0.4312, 0.0585, 0.6353], ["O", 0.2795, 0.535, 0.7862], ["O", 0.8627, 0.3806, 0.4627], ["O", 0.475, 0.5072, 0.8309], ["Ta", 0.5862, 0.5027, 0.7063], ["Ta", 0.8961, 0.9117, 0.9333], ["O", 0.8448, 0.8991, 0.4573], ["Ta", 0.7029, 0.0154, 0.6901], ["Ta", 0.8059, 0.751, 0.5591], ["O", 0.6504, 0.6464, 0.6908], ["Ta", 0.1661, 0.5715, 0.6262], ["O", 0.4587, 0.7049, 0.6517], ["O", 0.9893, 0.2881, 0.9525], ["O", 0.2661, 0.9815, 0.9508], ["O", 0.0831, 0.9651, 0.6886], ["O", 0.887, 0.2912, 0.7849], ["O", 0.0276, 0.544, 0.4862], ["Ta", 0.1687, 0.2117, 0.805], ["O", 0.3837, 0.7478, 0.7919], ["O", 0.2823, 0.2709, 0.8385], ["O", 0.1633, 0.888, 0.7698], ["O", 0.3767, 0.3739, 0.4643], ["Ta", 0.1547, 0.6674, 0.919], ["O", 0.6231, 0.6253, 0.9805], ["O", 0.1327, 0.6546, 0.9845], ["O", 0.8566, 0.0034, 0.7182], ["Ta", 0.4404, 0.3848, 0.6063], ["O", 0.5486, 0.058, 0.4899], ["O", 0.5105, 0.9112, 0.6349]]}, "structure_after_r2scan": {"lattice_angstrom": [[11.361, 0.0, 0.0], [0.0, 11.361, 0.0], [0.0, 0.0, 31.703]], "sites_fractional": [["Ge", 0.9932, 0.9225, 0.4641], ["Ge", 0.2642, 0.2708, 0.4483], ["Ge", 0.9742, 0.4696, 0.4421], ["Ge", 0.2844, 0.7672, 0.4457], ["Ge", 0.4804, 0.978, 0.4448], ["Ge", 0.7636, 0.2656, 0.446], ["Ge", 0.4848, 0.4652, 0.4415], ["Ge", 0.7584, 0.7684, 0.4494], ["Ge", 0.1233, 0.3683, 0.4009], ["Ge", 0.3705, 0.1249, 0.4052], ["Ge", 0.129, 0.8688, 0.4059], ["Ge", 0.3823, 0.6213, 0.4029], ["Ge", 0.6264, 0.3644, 0.3982], ["Ge", 0.8929, 0.1071, 0.4126], ["Ge", 0.6223, 0.8722, 0.402], ["Ge", 0.8697, 0.6257, 0.4051], ["Ge", 0.9917, 0.241, 0.3592], ["Ge", 0.2459, 0.0015, 0.3596], ["Ge", 0.9991, 0.748, 0.3596], ["Ge", 0.2486, 0.5007, 0.3587], ["Ge", 0.4956, 0.2427, 0.3569], ["Ge", 0.7554, 0.006, 0.3609], ["Ge", 0.501, 0.7472, 0.3572], ["Ge", 0.7481, 0.5017, 0.3577], ["Ge", 0.125, 0.125, 0.3136], ["Ge", 0.375, 0.375, 0.3136], ["Ge", 0.125, 0.625, 0.3136], ["Ge", 0.375, 0.875, 0.3136], ["Ge", 0.625, 0.125, 0.3136], ["Ge", 0.875, 0.375, 0.3136], ["Ge", 0.625, 0.625, 0.3136], ["Ge", 0.875, 0.875, 0.3136], ["Ge", 0.0, 0.0, 0.2688], ["Ge", 0.25, 0.25, 0.2688], ["Ge", 0.0, 0.5, 0.2688], ["Ge", 0.25, 0.75, 0.2688], ["Ge", 0.5, 0.0, 0.2688], ["Ge", 0.75, 0.25, 0.2688], ["Ge", 0.5, 0.5, 0.2688], ["Ge", 0.75, 0.75, 0.2688], ["Ge", 0.125, 0.375, 0.224], ["Ge", 0.375, 0.125, 0.224], ["Ge", 0.125, 0.875, 0.224], ["Ge", 0.375, 0.625, 0.224], ["Ge", 0.625, 0.375, 0.224], ["Ge", 0.875, 0.125, 0.224], ["Ge", 0.625, 0.875, 0.224], ["Ge", 0.875, 0.625, 0.224], ["Ge", 0.0, 0.25, 0.1792], ["Ge", 0.25, 0.0, 0.1792], ["Ge", 0.0, 0.75, 0.1792], ["Ge", 0.25, 0.5, 0.1792], ["Ge", 0.5, 0.25, 0.1792], ["Ge", 0.75, 0.0, 0.1792], ["Ge", 0.5, 0.75, 0.1792], ["Ge", 0.75, 0.5, 0.1792], ["Ge", 0.125, 0.125, 0.1344], ["Ge", 0.375, 0.375, 0.1344], ["Ge", 0.125, 0.625, 0.1344], ["Ge", 0.375, 0.875, 0.1344], ["Ge", 0.625, 0.125, 0.1344], ["Ge", 0.875, 0.375, 0.1344], ["Ge", 0.625, 0.625, 0.1344], ["Ge", 0.875, 0.875, 0.1344], ["Ge", 0.9963, 0.0006, 0.0893], ["Ge", 0.2523, 0.2502, 0.0897], ["Ge", 0.0016, 0.4988, 0.0899], ["Ge", 0.2554, 0.7477, 0.0895], ["Ge", 0.5022, 0.9962, 0.0901], ["Ge", 0.7487, 0.2515, 0.0877], ["Ge", 0.5036, 0.4995, 0.087], ["Ge", 0.7538, 0.75, 0.0891], ["Ge", 0.1309, 0.3796, 0.045], ["Ge", 0.3781, 0.1218, 0.0469], ["Ge", 0.1281, 0.8743, 0.0484], ["Ge", 0.3855, 0.6328, 0.0415], ["Ge", 0.6269, 0.3749, 0.0392], ["Ge", 0.8709, 0.1244, 0.0425], ["Ge", 0.6325, 0.8799, 0.0443], ["Ge", 0.8817, 0.6249, 0.0451], ["Ge", 0.025, 0.2326, 0.0051], ["Ge", 0.2348, 0.0141, 0.0053], ["Ge", 0.0083, 0.7546, 0.0038], ["Ge", 0.239, 0.5236, 0.0011], ["Ge", 0.5042, 0.2308, 0.999], ["Ge", 0.7191, 0.0283, 0.9977], ["Ge", 0.5384, 0.7379, 0.9975], ["Ge", 0.7455, 0.5215, 0.9985], ["Ta", 0.546, 0.3303, 0.8138], ["O", 0.193, 0.2191, 0.4952], ["Ta", 0.6054, 0.732, 0.8932], ["O", 0.5367, 0.7928, 0.9447], ["Ta", 0.8288, 0.8406, 0.8277], ["O", 0.1359, 0.0302, 0.8773], ["O", 0.0247, 0.7731, 0.9465], ["O", 0.7296, 0.7225, 0.5032], ["O", 0.7982, 0.0129, 0.8034], ["O", 0.184, 0.1678, 0.6025], ["O", 0.8579, 0.8888, 0.5594], ["Ta", 0.8455, 0.1152, 0.7608], ["O", 0.0112, 0.7848, 0.4947], ["Ta", 0.6241, 0.7579, 0.6547], ["O", 0.7172, 0.3714, 0.6953], ["O", 0.7674, 0.0976, 0.551], ["O", 0.5304, 0.4771, 0.5718], ["O", 0.6179, 0.842, 0.7086], ["Ta", 0.611, 0.1226, 0.5369], ["O", 0.316, 0.9063, 0.8376], ["O", 0.666, 0.5821, 0.8857], ["Ta", 0.2679, 0.4225, 0.736], ["O", 0.9841, 0.2241, 0.556], ["O", 0.5795, 0.5005, 0.4855], ["O", 0.2069, 0.687, 0.6457], ["O", 0.529, 0.059, 0.688], ["Hf", 0.4061, 0.1206, 0.7334], ["O", 0.4178, 0.2632, 0.9535], ["O", 0.1892, 0.2352, 0.9134], ["O", 0.4453, 0.9639, 0.7614], ["O", 0.8648, 0.1853, 0.8916], ["O", 0.8656, 0.4389, 0.8623], ["O", 0.7089, 0.1396, 0.7273], ["O", 0.9208, 0.8196, 0.7767], ["O", 0.3856, 0.067, 0.8951], ["O", 0.7594, 0.8679, 0.6509], ["O", 0.3041, 0.4525, 0.6216], ["O", 0.3041, 0.952, 0.6126], ["O", 0.005, 0.4982, 0.6278], ["Ta", 0.1793, 0.2594, 0.5542], ["O", 0.4336, 0.2031, 0.6246], ["O", 0.9223, 0.1971, 0.7053], ["O", 0.4144, 0.5334, 0.7161], ["O", 0.4864, 0.2087, 0.7825], ["Ta", 0.2623, 0.9438, 0.894], ["O", 0.9894, 0.024, 0.9377], ["O", 0.2606, 0.5151, 0.9456], ["O", 0.2233, 0.7829, 0.9055], ["O", 0.4734, 0.2893, 0.867], ["O", 0.0219, 0.0669, 0.7706], ["O", 0.2351, 0.5788, 0.8697], ["O", 0.9133, 0.8984, 0.8718], ["Ta", 0.0335, 0.1613, 0.908], ["O", 0.8844, 0.8615, 0.9964], ["O", 0.5853, 0.4233, 0.7624], ["O", 0.8156, 0.5066, 0.9491], ["O", 0.7898, 0.7425, 0.9202], ["Ta", 0.3267, 0.8673, 0.7796], ["O", 0.5199, 0.4056, 0.6549], ["O", 0.7824, 0.4479, 0.5515], ["O", 0.5245, 0.0473, 0.5769], ["O", 0.0104, 0.5835, 0.9027], ["O", 0.0322, 0.2224, 0.8455], ["Ta", 0.6336, 0.4124, 0.5317], ["Hf", 0.9336, 0.3959, 0.581], ["Hf", 0.1703, 0.0224, 0.6413], ["O", 0.4591, 0.6935, 0.8709], ["O", 0.3606, 0.2974, 0.7198], ["O", 0.6674, 0.829, 0.8494], ["Ta", 0.3331, 0.6608, 0.6847], ["O", 0.3318, 0.3134, 0.5574], ["O", 0.7328, 0.1023, 0.6472], ["Ta", 0.8573, 0.2852, 0.8455], ["O", 0.2285, 0.6905, 0.4901], ["O", 0.3802, 0.8754, 0.468], ["O", 0.5674, 0.2723, 0.562], ["O", 0.8582, 0.3043, 0.6241], ["O", 0.1505, 0.3178, 0.7625], ["O", 0.1421, 0.1345, 0.9947], ["O", 0.0149, 0.0149, 0.6051], ["O", 0.1642, 0.6328, 0.5701], ["Ta", 0.7957, 0.2384, 0.6736], ["Ta", 0.8401, 0.5838, 0.895], ["O", 0.6108, 0.1305, 0.9809], ["O", 0.2535, 0.0883, 0.768], ["Ta", 0.0859, 0.654, 0.5182], ["Ta", 0.0243, 0.9179, 0.7435], ["Ta", 0.9319, 0.0544, 0.5581], ["O", 0.6987, 0.7011, 0.5998], ["O", 0.3078, 0.0737, 0.6786], ["Ta", 0.3633, 0.5933, 0.833], ["O", 0.9336, 0.6376, 0.5557], ["O", 0.1989, 0.5149, 0.693], ["Ta", 0.3522, 0.2239, 0.8993], ["O", 0.6935, 0.2819, 0.8331], ["O", 0.1147, 0.4077, 0.5686], ["O", 0.6723, 0.2656, 0.4953], ["O", 0.8528, 0.6809, 0.843], ["O", 0.0142, 0.0177, 0.5089], ["O", 0.7506, 0.9758, 0.9464], ["O", 0.3227, 0.7874, 0.7187], ["Ta", 0.4414, 0.0321, 0.6338], ["O", 0.2856, 0.5026, 0.7866], ["O", 0.865, 0.3759, 0.4642], ["O", 0.4818, 0.4835, 0.8318], ["Ta", 0.584, 0.4717, 0.7053], ["Ta", 0.888, 0.8863, 0.9356], ["O", 0.839, 0.902, 0.4576], ["Ta", 0.7007, 0.9793, 0.6903], ["Ta", 0.8035, 0.7378, 0.5563], ["O", 0.6543, 0.6134, 0.6898], ["Ta", 0.1623, 0.5416, 0.6203], ["O", 0.462, 0.6857, 0.6506], ["O", 0.9884, 0.2676, 0.9527], ["O", 0.27, 0.9623, 0.9551], ["O", 0.0851, 0.9337, 0.6889], ["O", 0.8812, 0.2609, 0.7861], ["O", 0.0432, 0.5161, 0.4904], ["Ta", 0.1568, 0.1918, 0.8], ["O", 0.3826, 0.7171, 0.7933], ["O", 0.2686, 0.2317, 0.8376], ["O", 0.1576, 0.8609, 0.7706], ["O", 0.3766, 0.3716, 0.4654], ["Ta", 0.1548, 0.6386, 0.9217], ["O", 0.6245, 0.6127, 0.9854], ["O", 0.1317, 0.6364, 0.9872], ["O", 0.8537, 0.9712, 0.7203], ["Ta", 0.4402, 0.3589, 0.6046], ["O", 0.5546, 0.0459, 0.4884], ["O", 0.5347, 0.8911, 0.6338]]}, "definitions": "The barrier for holes is the channel's valence edge less the insulator's, and that for electrons is the insulator's conduction edge less the channel's. By our own rule, the glass's valence edge passes over one filled level for every 20 anions, which in oxides usually puts it 0.2 to 0.7 eV under the highest, and with nitrogen can put it further. Its conduction edge passes over up to as many empty levels that are spread over fewer than ten atoms.", "run_times": ["r²SCAN and HSE06 on the channel's crystal in our DFT code (8 atoms): 44 s on 16 vCPUs (Intel Xeon).", "melt, quench and vibrations of the glass with PET-MAD, 6 runs (100 atoms): 1,590 to 1,985 s each on 4 vCPUs (AMD EPYC).", "r²SCAN relaxation of the glass in our DFT code, 6 runs (100 atoms): 165 to 435 s each on 16 vCPUs (AMD EPYC, Intel Xeon).", "levels of the glass in our DFT code, once with HSE06 and twice with dielectric-dependent PBE0, 6 runs (100 atoms): 236 to 501 s each on 16 vCPUs (AMD EPYC).", "melt and quench of the insulator on the channel with PET-MAD, 10 runs (218 atoms): 527 to 1,132 s each on 16 vCPUs (AMD EPYC, Intel Xeon).", "r²SCAN relaxation of the stack in our DFT code, 10 runs (218 atoms): 259 to 676 s each on 16 vCPUs (AMD EPYC, Intel Xeon)."]}